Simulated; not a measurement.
{"formula": "Ga4SnSb2Se", "space_group": "I-42m", "property": "point defect", "of": {"defect": "C on Sb's site"}, "method": {"name": "r²SCAN+rVV10 supercell at one k-point, searched from several starting structures in PBEsol, corrected for its size, and set against HSE06's band edges", "program": "VASP 6.6.1, with our DFT code for the band edges and the permittivity, and pydefect 0.10.1 for the correction", "known_error": "Twenty-four acceptors' levels were 0.26 eV from measured ones on average, and mostly too deep; formation energies were 0.5 eV off for Schottky and Frenkel pairs, nearly all in halides, and a like calculation of neutral oxygen vacancies was 0.8 eV off."}, "notes": ["Charges from +1 to −1 were calculated, in a supercell of 48 atoms whose images lie 11.3 Å apart. There, at one mean-value k-point, away from Γ, VASP relaxed eight defect structures with PBEsol, and then, with r²SCAN+rVV10, the best at each charge that the defect held. A relaxation stops, often at its first step in the second functional, once it is predicted to gain under 4 meV more in the first or 8 meV in the second, and that gain is counted. One that runs out of steps may have up to 50 meV left. The size correction (after Kumagai and Oba) uses a static permittivity of 16.0 to 17.5 by axis, from our DFT code's perturbation theory with r²SCAN. That functional gives this crystal a direct gap of only 0.35 eV, so the permittivity is a rough one, from a coarse k-mesh that avoids the points of high symmetry.", "Only the nearest neighbours are listed, so longer bonds may be left out.", "The remaining notes are on the crystal's structure and ground state.", "The ground state's two gaps alone don't show whether spin–orbit coupling has inverted the bands.", "With spin–orbit coupling a gap in r²SCAN+rVV10 is usually too narrow, unless the bands are inverted, so it needn't be nearer the real one than the gap without."], "caution": "Some of these results are doubtful; see the notes after them.", "structure": {"cell": {"a": 6.032, "c": 12.081}, "sites": [["Ga", "8i", 0.2473, 0.2473, 0.3778], ["Sn", "2a", 0, 0, 0], ["Sb", "4d", 0, 0.5, 0.25], ["Se", "2b", 0, 0, 0.5]], "relaxed_in": "r²SCAN+rVV10", "starting_structure": "a calculated one from the Alexandria database"}, "values": {"host_band_gap_eV": 0.67, "stable_charges": [0, -1], "transition_levels": [{"charges": "0/-1", "above_valence_band_eV": 0.02, "below_conduction_band_eV": 0.65, "kind": "shallow acceptor"}], "formation_energy_with_fermi_level_at_valence_band_top_eV": {"0": 1.99, "-1": 2.01}, "formation_energy_with_fermi_level_in_mid_gap_eV": 1.67, "growth_for_these_energies": {"favours_the_defect": "most", "chemical_potentials_from_elements_at_0_K_eV": {"C": 0.0, "Sb": -0.41}, "in_equilibrium_with": ["the phases into which the crystal would decompose, in its place", "elemental C", "elemental Ga", "solid GaSb from the Materials Project"]}}, "ground_state": {"method": "r²SCAN+rVV10", "program": "our DFT code", "energy_above_hull_meV_per_atom": 47, "magnetic_order": "none"}, "notes_on_the_results": {"notes": ["Aligned by the mean electrostatic potential, HSE06's valence-band top lies 0.12 eV below r²SCAN+rVV10's, and its conduction-band bottom 0.22 eV above r²SCAN+rVV10's, whose gap is 0.34 eV with the supercell's settings. These values leave out spin–orbit coupling, which narrows the ground state's gap by 0.12 eV. Unless it is said below, a deep level stays put while those edges move, so its depth changes by that edge's shift.", "The level (0/−1) is shallow: no deeper state of its hole was found by a search that began in PBEsol, and a hydrogen-like model with a calculated band mass of 0.38 free-electron masses binds it by roughly 0.019 eV.", "At a charge of −1, it has 4 Ga at 2.05 Å, where Sb had 4 Ga at 2.63 Å.", "These energies put the crystal 47 meV per atom above its competing phases of other formulas, so it is taken as level with them, which narrows the chemical potentials' range or fixes them.", "The remaining notes are on the crystal's structure and ground state.", "In r²SCAN+rVV10, a gap as narrow as this crystal's is often half the real one, or less."]}, "run_times": {"this_property": ["Our DFT code, r²SCAN single point, 2 runs (8 atoms): 7 s (75 k-points) and 12 s (200 k-points) on 4 vCPUs (AMD EPYC).", "Our DFT code, r²SCAN single point with band energies, 4 runs (8 atoms, 5×5×5 k-mesh): from 6 s (bands at 4 k-points) to 19 s (bands at 70 k-points) on 4 vCPUs, summing to 44 s.", "Our DFT code, HSE06 single point with band energies (8 atoms, 75 k-points, bands at 2 k-points): 41 s on 16 vCPUs (AMD EPYC).", "Our DFT code, r²SCAN DFPT permittivity and Born charges with their ground state (8 atoms, 75 k-points): 9.6 min on 4 vCPUs (AMD EPYC 9R45).", "Our DFT code, r²SCAN DFPT Γ-point phonons with their ground state (8 atoms, 75 k-points): 12 min on 16 vCPUs (AMD EPYC).", "pydefect, finite-size charge corrections, 7 runs: 2 to 3 s each on 4 vCPUs (Intel Xeon), summing to 15 s.", "Its runs, timed or not, include those on the perfect crystal, and any on an element, but not those behind its hull of competing phases."]}}